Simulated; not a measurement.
{"formula": "Ge3N4", "space_group": "P6_3/m", "property": "relaxed structure and ground state", "method": {"name": "r²SCAN", "program": "VASP 6.6.1", "in_general": "The crystal is relaxed with density functional theory in VASP, a plane-wave PAW code, using r²SCAN, a meta-GGA functional, with spin. DFT starts from a learned potential's guess (PET-MAD or PET-OMat) where that lies near the starting structure, and from the starting structure too where the guess goes far. A few collinear magnetic orders are tried wherever a moment survives, and the relaxation keeps the starting symmetry unless such an order lowers it. All this is at 0 K, for perfectly ordered crystals, without zero-point energy, spin–orbit coupling, a Hubbard U or long-range dispersion forces. VASP gives the energies, forces and stresses, and our own optimiser moves the atoms and the cell, with the stress corrected for the finite cutoff."}, "values": {"volume_Å3_per_atom": 12.41, "density_g_per_cm3": 5.24, "formation_energy_eV_per_atom": -0.138, "cohesive_energy_eV_per_atom": 4.52, "band_gap_eV": 2.55, "least_direct_gap_eV": 2.55, "magnetic_order": "none"}, "structure": {"cell": {"a": 8.061, "c": 3.088}, "sites": [["Ge", "6h", 0.1716, 0.4062, 0.25], ["N", "2c", "1/3", "2/3", 0.25], ["N", "6h", 0.3307, 0.3026, 0.25]], "relaxed_in": "r²SCAN", "starting_structure": "a calculated one from the Materials Project", "before_relaxation": {"space_group": "P6_3/m", "cell": {"a": 8.051, "c": 3.084}, "sites": [["Ge", "6h", 0.1709, 0.4063, 0.25], ["N", "2c", "1/3", "2/3", 0.25], ["N", "6h", 0.3304, 0.3031, 0.25]]}}, "notes_on_the_results": {"notes": ["Relaxed Ge₃N₄: space group P6_3/m, 14 atoms in the primitive cell, 12.41 Å³ per atom, 5.24 g/cm³", "Neighbours: Ge has 4 N (3 at 1.84 and 1 at 1.85 Å) [GeN₄ tetrahedron, angles 105 to 114°]. N1 has 3 Ge at 1.84 Å. N2 has 3 Ge (2 at 1.84 and 1 at 1.85 Å). The shortest Ge–Ge distance is 3.09 Å.", "Formation energy: −0.138 eV per atom, from Ge (space group Fd-3m) and N₂ molecules.", "Cohesive energy: 4.52 eV per atom, from free atoms. The elements' own are Ge 3.87, N 4.78. These all leave out spin–orbit coupling, which usually lowers a free atom's energy more than a bound one's, and so would probably lower the crystal's cohesive energy by up to about 0.05 eV per atom.", "Magnetism: no moments survive from a start with parallel spins.", "Band gap (r²SCAN): 2.55 eV, direct, at Γ."]}, "run_times": {"this_calculation": ["VASP, r²SCAN single point, 2 runs (14 atoms): 3.2 min (54 k-points, spin-polarised, light settings) and 6.4 min (160 k-points) on 4 vCPUs (AMD EPYC).", "The learned potential PET-OMat, finite-difference Hessian to precondition DFT's relaxation (14 atoms): 10 s on 4 vCPUs (AMD EPYC).", "VASP, r²SCAN relaxation (14 atoms, 54 k-points, 2 steps): 3.6 min on 4 vCPUs (AMD EPYC).", "VASP, r²SCAN single point with band energies (14 atoms, 72 k-points, bands at 70 k-points): 29 min on 4 vCPUs (AMD EPYC).", "Together these used 2.8 vCPU-hours."]}}